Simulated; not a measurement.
{"formula": "AuSbS3", "space_group": "P2_1/c", "property": "band gap", "method": {"name": "HSE06, without phonons or spin–orbit coupling, but for the values that name the coupling", "program": "dft", "known_error": "In our tests on 150 semiconductors to which it gave 1 to 4 eV, HSE06 missed the measured gap by 0.3 eV on average, and was up to about 1 eV too narrow in ionic ones."}, "notes": ["HSE06's band edges were sought on its k-mesh, at points where the ground state's bands lie at or near their edges, and where its own levels pointed to a narrower gap. So a place that symmetry doesn't fix is usually taken from those bands, and is only rough.", "The change that spin–orbit coupling makes to the gap is from HSE06 made self-consistent with it.", "Coordinates of k are in the reciprocal axes of the conventional cell."], "structure": {"cell": {"a": 8.609, "b": 6.119, "c": 11.309, "beta": 119.13}, "sites": [["Au", "4e", 0.0942, 0.229, 0.1038], ["Sb", "4e", 0.2785, 0.7225, 0.2757], ["S", "4e", 0.0126, 0.0321, 0.3298], ["S", "4e", 0.1989, 0.5964, 0.5476], ["S", "4e", 0.38, 0.1412, 0.7508]], "relaxed_in": "r²SCAN+rVV10", "starting_structure": "a calculated one from the Alexandria database"}, "values": {"band_gap_eV": 1.44, "gap_type": "indirect", "valence_top_at": "Γ", "conduction_bottom_at": "near k = (0.16, 0, −0.31)", "least_direct_gap_eV": 1.5, "least_direct_gap_at": "near k = (0.12, 0.03, −0.24)", "band_gap_with_spin_orbit_eV": 1.48, "least_direct_gap_with_spin_orbit_eV": 1.53}, "ground_state": {"method": "r²SCAN+rVV10", "program": "dft", "energy_above_hull_meV_per_atom": 88, "band_gap_eV": 0.89, "band_gap_with_spin_orbit_eV": 0.91, "magnetic_order": "none"}, "notes_on_the_results": {"notes": ["At their nearest, the two edges' k-points lie 0.18 Å⁻¹ apart."]}, "run_times": {"this_property": ["HSE06 single point with band energies (20 atoms, 36 k-points, bands at 7 k-points): 39 s on 32 vCPUs (AMD EPYC).", "HSE06 single point with band energies (20 atoms, 8 k-points, bands at 3 k-points): 30 s on 16 vCPUs (AMD EPYC).", "HSE06+SOC single point with band energies (20 atoms, 8 k-points, bands at 3 k-points): 1.8 min on 32 vCPUs (AMD EPYC).", "Together these used 86 vCPU-minutes."]}}